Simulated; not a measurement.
{"formula": "Rb2ZrCl6", "space_group": "Fm-3m", "property": "band gap under pressure", "method": {"name": "r²SCAN+rVV10, from cells of slightly less and more volume with the shape and atoms relaxed, at 0 K", "program": "dft", "known_error": "In our tests of r²SCAN on nine mostly stiff crystals without moments, the gap's dE/d ln V was on average 1.0 eV from the measured one and its dE/dP 7 meV per GPa, though a soft crystal's error per GPa can be many times that."}, "notes": ["The remaining notes are on the crystal's structure and ground state.", "The gap of a halide in r²SCAN+rVV10 is typically 25 to 35% too narrow, by our tests."], "structure": {"cell": {"a": 10.053}, "sites": [["Rb", "8c", 0.25, 0.25, 0.25], ["Zr", "4a", 0, 0, 0], ["Cl", "24e", 0.2454, 0, 0]], "relaxed_in": "r²SCAN+rVV10", "starting_structure": "a measured one from the Crystallography Open Database"}, "values": {"gap_slope_with_pressure_meV_per_GPa": -60.7, "gap_slope_with_log_volume_eV": 1.1, "least_direct_gap_slope_with_log_volume_eV": 1.1, "hydrostatic_bulk_modulus_GPa": 18.1}, "ground_state": {"method": "r²SCAN+rVV10", "program": "dft", "energy_above_hull_meV_per_atom": 0, "band_gap_eV": 3.94, "magnetic_order": "none"}, "notes_on_the_results": {"notes": ["With 2% less and more volume (steps of 0.02 in ln V), and the shape and atoms relaxed, the pressure changes by +0.38 and −0.34 GPa, which is a bulk modulus of 18.1 GPa.", "The r²SCAN+rVV10 gap changes by −23 meV when squeezed and by +21 meV when stretched, so dE/d ln V is 1.10 eV and dE/dP is −60.7 meV per GPa.", "The gap stays direct, so the least direct gap has nearly the same slope."]}, "run_times": {"this_property": ["r²SCAN+rVV10 relaxation in a fixed cell, 3 runs (9 atoms, 6×6×6 k-mesh): from 6 s (1 step) to 11 s (3 steps) on 16 vCPUs (AMD EPYC), summing to 24 s.", "r²SCAN+rVV10 single point with band energies, 3 runs (9 atoms, 4×4×4 k-mesh, bands at 8 k-points): 5 to 7 s each on 4 vCPUs (AMD EPYC), summing to 18 s.", "Together these used 7.6 vCPU-minutes."]}}